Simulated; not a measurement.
{"formula": "Ni5Cu3", "space_group": "Cmmm", "property": "orbital make-up of the electronic states", "method": {"name": "r²SCAN, with Löwdin's projections of the states", "program": "our DFT code", "known_error": "In our tests on 61 crystals, our DFT code and VASP agreed within 0.05 eV on a centre and 1 point on a share nine times in ten, but another choice of orbitals often changes a share by 10 to 60% of itself, and typically moves a centre by 0.1 eV, or by 0.3 for an early metal's d and 0.7 for a metal's p."}, "notes": ["Our DFT code projects the states on free atoms' orbitals, made orthogonal by Löwdin's method, and our own script averages over energy, so counts and shares are approximate.", "A shell's centre is the mean energy of the middle 80% of its filled states, over all its element's atoms, and its marks are the means around their 10% and 90% points. Its count includes its share of the bonds, so a formally empty shell has one too.", "Energies are from the Fermi level, and states are counted down to −12 eV. A shell may have gaps between its marks, so its centre is a mean and needn't be a level. Weight in a distant band can pull a mark far out, and the centre too.", "Densities of states are of both spins, and are converged to about 5%, except beside narrow peaks and in dips. Those at the Fermi level are averaged over about 0.1 eV, so beside a steep edge they take in its tail.", "The rest of the states lies in shells that aren't named, such as most elements' outer s, or in no orbital, as between the atoms. Most metals' empty p shells aren't projected on, so their neighbours' counts and shares take in part of that weight.", "The remaining notes are on the crystal's structure and ground state.", "r²SCAN can give a metal moments that are too large, or that the real one lacks, and can choose the wrong order."], "caution": "The crystal's structure or ground state is in some doubt; see the notes after the results.", "values": {"filled_shells": {"Ni 3d": {"electrons_per_atom": 8.9, "centre_eV": -1.88, "lower_mark_eV": -4.0, "upper_mark_eV": -0.5}, "Cu 3d": {"electrons_per_atom": 9.7, "centre_eV": -3.09, "lower_mark_eV": -4.5, "upper_mark_eV": -1.3}}, "states_at_the_fermi_level_per_eV_per_atom": 0.77, "mean_states_per_eV_per_atom_in_ranges_from_the_fermi_level": {"−1.5 to 0 eV": 2.01, "−0.3 to 0 eV": 1.11, "0 to 0.3 eV": 0.79, "0 to 1.5 eV": 0.47}, "shares_at_the_fermi_level_percent": {"Ni 3d": 75, "Cu 3d": 10, "the rest": 15}, "states_at_the_fermi_level_per_eV_per_atom_of_its_element": {"Ni 3d": 0.92, "Cu 3d": 0.2}}, "structure": {"cell": {"a": 7.028, "b": 7.037, "c": 3.496}, "sites": [["Ni", "2a", 0, 0, 0], ["Ni", "4e", 0.25, 0.25, 0], ["Ni", "4j", 0, 0.2445, 0.5], ["Cu", "2b", 0.5, 0, 0], ["Cu", "4h", 0.2518, 0, 0.5]], "relaxed_in": "r²SCAN", "starting_structure": "a calculated one from the Alexandria database"}, "ground_state": {"method": "r²SCAN", "program": "our DFT code", "energy_above_hull_meV_per_atom": 63, "magnetic_order": "ferromagnetic"}, "notes_on_the_results": {"notes": ["Within 1.5 eV of the Fermi level the density of states, per eV and atom and averaged over about 0.1 eV, is highest (2.90) at −0.90 eV. Within 1.5 eV of the Fermi level it is lowest (0.25) at +1.35 eV.", "The remaining notes are on the crystal's structure and ground state.", "Another structure of this formula, one from Alexandria in space group R-3m, lies 14 meV per atom below the crystal."]}, "run_times": {"this_property": ["Our DFT code, r²SCAN single point with density of states (8 atoms, 490 k-points, 3,211-point k-mesh for the density of states, spin-polarised): 43 s on 16 vCPUs (AMD EPYC)."]}}